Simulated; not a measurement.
{"material": "amorphous SiO₂/largely crystalline HfO₂ with an oxide layer of 75% Nb and 25% B", "family": "dipole layers between amorphous silica and largely crystalline hafnia", "design": {"dopant": "Nb", "codopant": "B", "share": 25}, "added_cations_1e14_per_cm2": {"B": 1.81, "Nb": 5.44}, "method": "Learned potentials made this structure. NEP89 quenched the two films, and PET-MAD relaxed them, and then, with every mass set to 25 u, melted the middle of the stack at 5000 K, held it at 3200 K for 4.5 ps, cooled it to 1400 K in 9 ps and then to 100 K, and relaxed it. r²SCAN at 500 eV (PAW, Γ point, dipole correction) then relaxed it for up to 12 steps, towards 0.12 eV/Å. Atoms tagged 0 stayed where the potentials put them, and those tagged 2 moved as one body. The undoped stacks' and crystalline oxides' values were calculated beforehand in the DFT code, with the same PAW files. A threshold shift is the vacuum step of a blank, which is the same stack with a layer of HfO₂, less this stack's.", "check_against_measurements": "This method missed its check: for six elements, differences between mean shifts were 0.32 V off, where 0.25 was allowed and predicting no change gives 0.44. That supports a large change's direction, and not its size. The other quantities are unchecked. No measured shift was compared for B. No measured shift was compared for Nb.", "limits": "There is no silicon channel, gate metal or fixed charge, and the layer was put at the interface by hand. The potentials have no explicit long-range electrostatics. PET-MAD's energies favour large dipoles more than r²SCAN's do, so it probably exaggerates differences between layers. The slab's free faces can set its gap. The melt's height is fixed by an assumed volume for each oxide, which the added thickness mostly repeats.", "note": "This is one small glass. Its step scatters from glass to glass by 0.6 to 1.2 V, depending on the layer, so only the mean of many is a prediction. A state's shares are as the DFT code divides it among the atoms, and another division would give other shares.", "zero_of_the_shifts": "The blank only adds HfO₂ to HfO₂, which should shift nothing, yet its vacuum step lies 0.26 ± 0.05 V from that of the stack with no layer, for an unknown cause. So the zero of these shifts is unsure by about that much, and those from the blank were mostly more negative than the measured ones. This layer's mean shift is negative from the blank and positive from the stack with no layer, so the calculation doesn't show which way it moves a threshold.", "threshold_shift_of_all_cells_V": {"mean": -0.247, "standard_error": 0.063, "cells": 122, "mean_from_the_stack_with_no_layer": 0.011}, "r2SCAN": {"vacuum_step_hafnia_less_silica_eV": -0.833, "slab_gap_eV": 3.424, "highest_filled_state_shares": {"O": 0.95, "Si": 0.0, "Hf": 0.04, "Nb": 0.0, "B": 0.0}, "lowest_empty_state_shares": {"O": 0.34, "Si": 0.0, "Hf": 0.06, "Nb": 0.6, "B": 0.0}, "threshold_shift_V": -0.118, "largest_force_left_eV_per_angstrom": 0.088, "dopants": {"B": {"effective_coordination_number": 2.49, "oxygen_bond_angstrom": 1.312, "share_of_its_oxygens_on_Si": 0.2, "share_of_its_oxygens_on_Hf": 0.2}, "Nb": {"effective_coordination_number": 4.76, "oxygen_bond_angstrom": 1.923, "share_of_its_oxygens_on_Si": 0.11, "share_of_its_oxygens_on_Hf": 0.63}}, "Si_O_Si_bridges": 46, "oxygens_on_one_Si": 4, "O_O_bonds": 0}, "structure_from_the_learned_potentials": {"cell_angstrom": [10.5, 10.5, 29.0], "elements": "O O O O Si O O Si O O O Si O O Si O O Si O O O O O O O O O O Si O Si O Si O O Si O Si O O O O Si O Si O O Si O O Si Si Si O O Si O O O O O Si Si O Si Si O Si Si Si O O O O O O O O O O Hf Hf Hf Hf Hf O Hf O O Hf Hf O O O O O O O O Hf O O O Hf Hf O Hf O O Hf Hf O Hf O O Hf O O O O O O Hf O O Hf Hf Hf O O Hf Hf Hf O Hf O O O O O O O O O O O O O Nb Nb O O O O B O O O Nb Nb O O Nb O O O B O Nb O", "tags": "01000010101100001000110010110110011101110110101010101000111111100011011021212121222121112212122222112212122111122221211112211211211122221111122111111111111111111111111111", "positions_angstrom": [[1.927, 1.31, 7.403], [9.298, 8.533, 12.242], [3.949, 4.829, 5.632], [0.362, 1.265, 5.282], [1.901, 1.433, 5.77], [4.692, 8.739, 5.148], [7.124, 4.614, 12.517], [2.369, 4.428, 5.762], [1.936, 0.095, 12.536], [0.579, 6.617, 7.206], [9.256, 6.054, 12.978], [5.918, 4.87, 11.524], [9.398, 4.539, 6.983], [5.057, 4.369, 7.833], [8.849, 8.543, 5.828], [2.846, 0.21, 5.256], [6.9, 7.504, 17.918], [0.757, 1.27, 8.52], [10.086, 7.746, 5.106], [2.122, 8.178, 5.627], [6.195, 4.139, 16.31], [9.509, 3.811, 11.632], [7.41, 8.107, 5.195], [7.438, 3.297, 8.208], [5.342, 2.45, 9.538], [5.612, 6.641, 6.441], [4.839, 7.833, 9.219], [3.053, 6.908, 10.828], [5.364, 5.053, 6.402], [1.402, 4.768, 10.918], [4.792, 2.189, 11.03], [6.166, 9.104, 7.266], [8.04, 3.655, 6.731], [3.308, 1.611, 10.836], [9.982, 5.856, 9.039], [9.304, 7.398, 8.825], [9.86, 1.13, 7.715], [10.132, 7.386, 13.037], [5.678, 1.004, 11.72], [0.442, 2.81, 9.348], [2.357, 2.89, 5.208], [9.933, 8.686, 9.686], [8.689, 4.568, 12.843], [6.804, 4.389, 5.921], [1.878, 0.981, 11.191], [1.598, 4.3, 7.217], [4.983, 8.897, 11.55], [5.981, 8.136, 5.958], [3.565, 2.075, 14.376], [1.528, 5.65, 5.007], [5.904, 10.099, 10.934], [9.491, 1.085, 6.128], [6.065, 3.715, 8.898], [8.904, 10.156, 5.676], [3.611, 9.394, 7.454], [0.962, 7.053, 5.688], [4.861, 3.63, 11.789], [0.966, 7.108, 12.193], [8.031, 7.342, 9.923], [1.217, 0.397, 9.814], [6.444, 4.792, 10.008], [8.66, 8.632, 10.76], [4.565, 7.495, 10.793], [8.875, 8.168, 7.402], [4.966, 9.235, 8.345], [0.256, 5.11, 7.721], [5.368, 6.372, 11.648], [0.417, 3.467, 10.883], [3.306, 9.262, 5.854], [2.05, 6.026, 11.742], [5.346, 10.357, 9.416], [8.444, 2.309, 5.908], [2.524, 6.573, 23.931], [2.528, 0.212, 20.332], [2.52, 1.324, 23.934], [6.646, 9.609, 16.605], [6.022, 9.013, 23.99], [9.407, 2.61, 19.8], [4.269, 1.363, 21.98], [5.867, 1.622, 15.544], [9.523, 5.202, 22.459], [4.272, 2.617, 23.564], [0.773, 7.865, 23.561], [7.51, 1.04, 16.6], [7.771, 7.866, 23.561], [1.834, 8.396, 16.845], [0.863, 6.734, 19.893], [9.713, 0.18, 20.295], [7.771, 1.366, 21.979], [0.772, 2.615, 23.562], [0.725, 1.778, 19.862], [2.523, 9.014, 23.993], [0.626, 8.546, 19.044], [0.774, 4.087, 22.173], [0.768, 1.365, 21.977], [2.523, 3.765, 23.991], [9.521, 6.57, 23.932], [7.769, 6.616, 21.977], [2.642, 7.929, 20.145], [2.574, 9.346, 18.655], [6.02, 6.572, 23.931], [9.522, 3.761, 23.985], [4.251, 8.203, 18.284], [2.525, 10.452, 22.464], [0.267, 1.693, 16.595], [6.022, 1.324, 23.934], [6.022, 5.202, 22.46], [8.205, 0.697, 14.48], [4.28, 5.357, 18.394], [7.738, 6.601, 19.739], [4.222, 1.498, 19.895], [7.772, 9.339, 22.174], [6.022, 10.452, 22.464], [9.523, 9.01, 23.985], [6.023, 3.764, 23.988], [7.624, 1.705, 19.878], [4.27, 6.614, 21.974], [6.015, 7.978, 20.172], [5.938, 0.231, 20.336], [9.964, 5.425, 16.33], [6.063, 5.43, 20.249], [4.272, 4.087, 22.174], [4.272, 7.864, 23.561], [9.461, 8.022, 16.99], [2.59, 2.796, 19.921], [7.773, 2.617, 23.562], [5.918, 9.349, 18.658], [5.982, 4.164, 18.492], [4.272, 9.337, 22.175], [2.437, 5.381, 20.297], [2.506, 4.302, 18.509], [4.351, 6.843, 19.843], [9.524, 10.452, 22.462], [0.776, 9.338, 22.175], [2.523, 5.202, 22.461], [7.772, 4.088, 22.172], [8.708, 8.352, 19.578], [7.735, 0.103, 18.596], [5.807, 2.839, 20.094], [9.577, 5.788, 20.285], [6.869, 2.316, 18.035], [9.522, 1.32, 23.934], [0.771, 6.613, 21.977], [0.703, 2.535, 14.751], [4.045, 2.985, 17.561], [2.038, 6.055, 15.2], [7.494, 9.758, 10.901], [0.015, 7.77, 14.56], [1.938, 1.309, 14.12], [7.733, 7.917, 16.283], [2.809, 5.402, 13.033], [8.67, 3.963, 14.343], [1.324, 5.954, 18.042], [3.832, 4.586, 15.001], [7.982, 9.98, 14.301], [4.251, 0.182, 18.373], [7.722, 8.738, 14.354], [8.932, 2.676, 16.552], [9.629, 9.67, 18.642], [4.736, 3.049, 15.786], [0.893, 0.453, 18.31], [1.647, 0.367, 15.632], [0.808, 7.06, 16.204], [7.523, 6.267, 15.541], [9.425, 0.146, 16.854], [1.028, 2.252, 11.804], [2.901, 5.344, 14.392], [1.024, 2.997, 17.916], [8.418, 4.545, 16.156], [7.771, 5.049, 18.201]]}, "structure_after_r2SCAN": {"cell_angstrom": [10.5, 10.5, 29.0], "elements": "O O O O Si O O Si O O O Si O O Si O O Si O O O O O O O O O O Si O Si O Si O O Si O Si O O O O Si O Si O O Si O O Si Si Si O O Si O O O O O Si Si O Si Si O Si Si Si O O O O O O O O O O Hf Hf Hf Hf Hf O Hf O O Hf Hf O O O O O O O O Hf O O O Hf Hf O Hf O O Hf Hf O Hf O O Hf O O O O O O Hf O O Hf Hf Hf O O Hf Hf Hf O Hf O O O O O O O O O O O O O Nb Nb O O O O B O O O Nb Nb O O Nb O O O B O Nb O", "tags": "01000010101100001000110010110110011101110110101010101000111111100011011021212121222121112212122222112212122111122221211112211211211122221111122111111111111111111111111111", "positions_angstrom": [[1.927, 1.31, 7.403], [9.241, 8.37, 12.258], [3.949, 4.829, 5.632], [0.362, 1.265, 5.282], [1.901, 1.433, 5.77], [4.692, 8.739, 5.148], [7.072, 4.47, 12.489], [2.369, 4.428, 5.762], [1.884, -0.12, 12.4], [0.579, 6.617, 7.206], [9.229, 5.849, 12.892], [5.875, 4.822, 11.515], [9.398, 4.539, 6.983], [5.057, 4.369, 7.833], [8.849, 8.543, 5.828], [2.846, 0.21, 5.256], [6.695, 7.008, 17.811], [0.757, 1.27, 8.52], [10.086, 7.746, 5.106], [2.122, 8.178, 5.627], [6.112, 3.711, 16.198], [9.471, 3.644, 11.558], [7.41, 8.107, 5.195], [7.438, 3.297, 8.208], [5.32, 2.418, 9.504], [5.612, 6.641, 6.441], [4.816, 7.831, 9.222], [3.053, 6.838, 10.841], [5.364, 5.053, 6.402], [1.394, 4.678, 10.95], [4.759, 2.148, 10.992], [6.166, 9.104, 7.266], [8.04, 3.655, 6.731], [3.3, 1.512, 10.794], [9.991, 5.853, 9.04], [9.29, 7.384, 8.821], [9.86, 1.13, 7.715], [10.076, 7.191, 13.012], [5.671, 0.992, 11.702], [0.474, 2.775, 9.331], [2.357, 2.89, 5.208], [9.904, 8.648, 9.724], [8.644, 4.369, 12.781], [6.804, 4.389, 5.921], [1.869, 0.873, 11.134], [1.598, 4.3, 7.217], [4.948, 8.876, 11.554], [5.981, 8.136, 5.958], [3.466, 1.793, 14.239], [1.528, 5.65, 5.007], [5.891, 10.069, 10.952], [9.491, 1.085, 6.128], [6.054, 3.69, 8.89], [8.904, 10.156, 5.676], [3.611, 9.394, 7.454], [0.962, 7.053, 5.688], [4.788, 3.598, 11.734], [0.956, 6.992, 12.22], [7.989, 7.309, 9.882], [1.198, 0.325, 9.754], [6.416, 4.759, 10.007], [8.62, 8.554, 10.778], [4.553, 7.464, 10.796], [8.875, 8.168, 7.402], [4.966, 9.235, 8.345], [0.256, 5.11, 7.721], [5.383, 6.348, 11.642], [0.424, 3.371, 10.884], [3.306, 9.262, 5.854], [2.064, 5.936, 11.76], [5.371, 10.337, 9.423], [8.444, 2.309, 5.908], [2.386, 6.12, 23.846], [2.376, -0.228, 20.252], [2.382, 0.871, 23.848], [6.502, 9.163, 16.534], [5.884, 8.561, 23.904], [9.29, 2.156, 19.701], [4.131, 0.911, 21.894], [5.687, 1.182, 15.505], [9.385, 4.749, 22.374], [4.134, 2.164, 23.478], [0.635, 7.413, 23.476], [7.373, 0.608, 16.507], [7.633, 7.414, 23.476], [1.671, 7.993, 16.806], [0.733, 6.276, 19.813], [9.553, -0.272, 20.208], [7.633, 0.913, 21.893], [0.634, 2.163, 23.477], [0.605, 1.32, 19.783], [2.385, 8.561, 23.908], [0.452, 8.097, 19.009], [0.636, 3.635, 22.088], [0.63, 0.912, 21.892], [2.385, 3.312, 23.906], [9.383, 6.118, 23.846], [7.632, 6.163, 21.891], [2.497, 7.478, 20.071], [2.428, 8.901, 18.6], [5.882, 6.12, 23.846], [9.384, 3.309, 23.899], [4.105, 7.757, 18.215], [2.387, 9.999, 22.379], [0.155, 1.246, 16.508], [5.884, 0.871, 23.848], [5.884, 4.75, 22.375], [7.983, 0.193, 14.385], [4.153, 4.91, 18.315], [7.6, 6.154, 19.658], [4.093, 1.059, 19.822], [7.634, 8.886, 22.088], [5.884, 10.0, 22.378], [9.385, 8.558, 23.899], [5.885, 3.311, 23.903], [7.506, 1.249, 19.795], [4.132, 6.161, 21.889], [5.868, 7.525, 20.093], [5.818, -0.219, 20.249], [9.826, 5.045, 16.305], [5.936, 4.976, 20.155], [4.134, 3.634, 22.089], [4.134, 7.412, 23.476], [9.27, 7.61, 16.928], [2.466, 2.345, 19.818], [7.635, 2.164, 23.477], [5.782, 8.897, 18.583], [5.859, 3.718, 18.398], [4.134, 8.884, 22.089], [2.296, 4.92, 20.211], [2.379, 3.863, 18.41], [4.212, 6.393, 19.758], [9.386, 9.999, 22.376], [0.638, 8.886, 22.09], [2.385, 4.749, 22.376], [7.634, 3.636, 22.087], [8.478, 7.936, 19.443], [7.601, -0.318, 18.484], [5.671, 2.39, 19.999], [9.435, 5.362, 20.199], [6.782, 1.899, 17.951], [9.385, 0.867, 23.849], [0.633, 6.16, 21.892], [0.577, 2.118, 14.682], [3.934, 2.562, 17.458], [1.842, 5.671, 15.134], [7.474, 9.694, 10.961], [-0.119, 7.51, 14.561], [1.863, 0.953, 14.065], [7.541, 7.456, 16.206], [2.869, 5.311, 13.021], [8.661, 3.667, 14.229], [1.209, 5.528, 17.962], [3.698, 4.272, 15.003], [7.743, 9.479, 14.196], [4.114, -0.267, 18.31], [7.472, 8.241, 14.254], [8.793, 2.226, 16.387], [9.48, 9.229, 18.537], [4.622, 2.666, 15.686], [0.753, -0.002, 18.228], [1.628, 0.0, 15.587], [0.638, 6.668, 16.157], [7.401, 5.814, 15.432], [9.304, -0.293, 16.747], [1.032, 2.134, 11.771], [2.823, 5.071, 14.367], [0.903, 2.552, 17.813], [8.307, 4.117, 16.079], [7.649, 4.608, 18.099]]}, "run_times": ["melt and quench of 2 cells with the learned potential PET-MAD, 64 runs (170 atoms): 2,084 to 5,626 s each on 4 vCPUs (AMD EPYC, Intel Xeon).", "r²SCAN relaxation, 126 runs (170 atoms): 123 to 1,141 s each on 16 vCPUs (AMD EPYC, Intel Xeon).", "HSE06 single point, 4 runs (170 atoms): 560 to 1,243 s each on 16 vCPUs (Intel Xeon)."]}